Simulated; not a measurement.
{"formula": "Ba6IrAg", "space_group": "P-31c", "property": "relaxed structure and formation energy", "method": {"name": "r²SCAN", "program": "our DFT code", "known_error": "On alloys and other crystals with few anions or none in our tests, it missed measured formation enthalpies by 0.05 eV per atom and volumes by 1.5% on average. Its competing phases and elements may have used any of our builds. Put on one zero, their energies agreed within 0.13 meV per atom in nine of ten, but about one magnetic run in fifty ended in another state."}, "notes": ["A learned potential took the relaxation's first steps, and DFT finished it. No distortion of lower symmetry was looked for, except any that an order of spins or orbitals brings, so the crystal may be unstable against one.", "The values with spin–orbit coupling rest on a further run, with no atom moved and the spins started along c. All the others leave it out. In our tests on six compounds, our DFT code and VASP differed by 0.01 eV per atom on average in the coupling's effect on the formation energy.", "The hull is built from a list of measured and predicted phases of these elements, in the same method. Most of those were relaxed by a learned potential and then loosely by DFT, which in a few left the potential's cell as it was.", "In our tests the cohesive energies of 22 transition metals missed by 0.4 eV per atom on average, and a compound carries its elements' errors in proportion.", "The states at the Fermi level are averaged over about 0.1 eV.", "The formation energy is relative to bcc Ba, fcc Ir and fcc Ag.", "Our list of phases has no other structure of this formula, so none was compared.", "r²SCAN can give a metal moments that are too large, or that the real one lacks, and can choose the wrong order."], "caution": "Some of these results are doubtful; see the notes after them.", "structure": {"cell": {"a": 7.923, "c": 15.257}, "sites": [["Ba", "12i", 0.0013, 0.3144, 0.6172], ["Ir", "2b", 0, 0, 0], ["Ag", "2c", "1/3", "2/3", 0.25]], "relaxed_in": "r²SCAN", "before_relaxation": {"source": "a calculated one from the Alexandria database", "space_group": "P-31c", "cell": {"a": 7.972, "c": 15.263}, "sites": [["Ba", "12i", 0.0032, 0.3163, 0.6182], ["Ir", "2b", 0, 0, 0], ["Ag", "2c", "1/3", "2/3", 0.25]]}}, "values": {"formation_energy_eV_per_atom": -0.189, "energy_above_hull_meV_per_atom": 23, "cohesive_energy_eV_per_atom": 2.97, "band_gap_eV": 0.0, "states_at_fermi_level_per_eV_per_atom": 0.76, "unenhanced_sommerfeld_coefficient_mJ_per_K2_per_mol_of_atoms": 1.8, "density_g_per_cm3": 4.5, "volume_Å3_per_atom": 51.84, "magnetic_order": "ferromagnetic", "kind_of_order_is_decided_in_this_method": false, "net_moment_μB_per_formula_unit": 0.57, "formation_energy_with_spin_orbit_eV_per_atom": -0.174, "band_gap_with_spin_orbit_eV": 0.0, "states_at_fermi_level_with_spin_orbit_per_eV_per_atom": 0.74, "dimensions_of_bonding": 3, "is_polar": false, "nearest_neighbours_Å": {"Ba–Ir": 3.06, "Ba–Ag": 3.4}, "neighbours": {"Ba": "1 Ir at 3.06 Å and 1 Ag at 3.40 Å (Ir–Ba–Ag 134°)", "Ir": "6 Ba at 3.06 Å [octahedron]", "Ag": "6 Ba at 3.40 Å [octahedron, angles 88 to 95°]"}, "lowest_mixture_of_other_formulas": [{"formula": "Ba6Ir", "space_group": "Pnma", "share_of_atoms": 0.438, "formation_energy_eV_per_atom": -0.181, "structure_is_from": "Alexandria"}, {"formula": "Ba4Ir", "space_group": "Cmmm", "share_of_atoms": 0.312, "formation_energy_eV_per_atom": -0.211, "structure_is_from": "OQMD"}, {"formula": "BaAg", "space_group": "Pnma", "share_of_atoms": 0.25, "formation_energy_eV_per_atom": -0.267, "structure_is_from": "the Materials Project"}], "energy_above_that_mixture_meV_per_atom": 23}, "notes_on_the_results": {"notes": ["The relaxed crystal is itself among the listed phases, one from Alexandria.", "The magnetic order is undecided, since a rougher run with opposed spins, which are slight within the atomic spheres, ended near or below parallel spins and wasn't followed up."]}, "run_times": {"relaxation_and_ground_state": ["The learned potential PET-MAD, first guess at the structure, which DFT may not use (16 atoms): 11 s on 4 vCPUs (Intel Xeon).", "Our DFT code, r²SCAN single point, 2 runs (16 atoms): 20 s (48 k-points, light settings) and 68 s (18 k-points, spin-polarised) on 4 vCPUs (AMD EPYC).", "Our DFT code, r²SCAN single point, 7 runs (spin-polarised, light settings): from 17 s (16 atoms, 48 k-points) to 2.1 min (32 atoms, 50 k-points) on 16 vCPUs (AMD EPYC), summing to 5.7 min.", "Our DFT code, r²SCAN relaxation, 4 runs (16 atoms): from 18 s (75 k-points, 5 steps) to 1.7 min (150 k-points, spin-polarised, 2 steps) on 16 vCPUs (AMD EPYC), summing to 3.3 min.", "Our DFT code, r²SCAN single point with band energies (16 atoms, 150 k-points, bands at 54 k-points, spin-polarised): 99 s on 16 vCPUs (AMD EPYC).", "Our DFT code, r²SCAN single point with density of states (16 atoms, 32 k-points, 256-point k-mesh for the density of states, spin-polarised): 39 s on 16 vCPUs (AMD EPYC).", "Our DFT code, r²SCAN+SOC single point with density of states (16 atoms, 32 k-points, 256-point k-mesh for the density of states): 3.0 min on 16 vCPUs (AMD EPYC).", "Together these used 3.9 vCPU-hours."]}}